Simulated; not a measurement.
{"formula": "Bi2ScO4Cl", "space_group": "P4/mmm", "property": "orbital make-up of the electronic states", "method": {"name": "r²SCAN, with Löwdin's projections of the states", "program": "our DFT code", "known_error": "In our tests on 61 crystals, our DFT code and VASP agreed within 0.05 eV on a centre and 1 point on a share nine times in ten, but another choice of orbitals often changes a share by 10 to 60% of itself, and typically moves a centre by 0.1 eV, or by 0.3 for an early metal's d and 0.7 for a metal's p."}, "notes": ["Our DFT code projects the states on free atoms' orbitals, made orthogonal by Löwdin's method, and our own script averages over energy, so counts and shares are approximate.", "A shell's centre is the mean energy of the middle 80% of its filled states, over all its element's atoms, and its marks are the means around their 10% and 90% points. Its count includes its share of the bonds, so a formally empty shell has one too.", "What a shell has below the lowest energy that is counted, as in the 2s bands of N, O and F, is left out, so its count can be short.", "Energies are from the valence-band top, and states are counted down to −12 eV, or −17 for Bi 6s. A shell may have gaps between its marks, so its centre is a mean and needn't be a level. Weight in a distant band can pull a mark far out, and the centre too.", "The shares of the highest filled and the lowest empty state are means over any states that are degenerate with them. Those within 0.3 eV can differ, since a flatter band nearby can outweigh that state.", "The rest of the states lies in shells that aren't named, such as most elements' outer s, or in no orbital, as between the atoms. Most metals' empty p shells aren't projected on, so their neighbours' counts and shares take in part of that weight.", "The d shell of Sc is wide enough to take in part of the neighbours' states, so its weight in the filled states can be too high.", "These states are calculated without spin–orbit coupling, which would split Bi 6p.", "The remaining notes are on the crystal's structure and ground state.", "With spin–orbit coupling a gap in r²SCAN is usually too narrow, so it needn't be nearer the real one than the gap without."], "structure": {"cell": {"a": 3.765, "c": 8.899}, "sites": [["Bi", "2g", 0, 0, 0.2722], ["Sc", "1c", 0.5, 0.5, 0], ["O", "4i", 0, 0.5, 0.1434], ["Cl", "1d", 0.5, 0.5, 0.5]], "relaxed_in": "r²SCAN", "starting_structure": "a calculated one, made by putting other elements into a structure from the Materials Project or the Crystallography Open Database and relaxing it with the learned potential PET-OMat"}, "values": {"filled_shells": {"Bi 6s": {"electrons_per_atom": 1.7, "centre_eV": -8.24, "lower_mark_eV": -10.1, "upper_mark_eV": -1.3}, "Bi 6p": {"electrons_per_atom": 1.4, "centre_eV": -3.6, "lower_mark_eV": -5.0, "upper_mark_eV": -1.2}, "Sc 3d": {"electrons_per_atom": 1.1, "centre_eV": -2.92, "lower_mark_eV": -4.8, "upper_mark_eV": -1.2}, "O 2p": {"electrons_per_atom": 5.0, "centre_eV": -2.64, "lower_mark_eV": -5.3, "upper_mark_eV": -0.9}, "Cl 3p": {"electrons_per_atom": 5.6, "centre_eV": -2.31, "lower_mark_eV": -4.0, "upper_mark_eV": -1.3}}, "shares_within_0.3_eV_of_the_valence_band_top_percent": {"O 2p": 62, "Cl 3p": 13, "Bi 6s": 13, "Bi 6p": 9, "Sc 3d": 1, "the rest": 2}, "shares_within_0.3_eV_of_the_conduction_band_bottom_percent": {"Bi 6p": 69, "Bi 6s": 5, "Sc 3d": 5, "O 2p": 3, "Cl 3p": 1, "the rest": 16}, "shares_of_the_highest_filled_state_percent": {"O 2p": 51, "Cl 3p": 23, "Bi 6s": 14, "Bi 6p": 10, "Sc 3d": 2, "the rest": 1}, "shares_of_the_lowest_empty_state_percent": {"Bi 6p": 72, "Bi 6s": 5, "Sc 3d": 5, "the rest": 18}}, "ground_state": {"method": "r²SCAN", "program": "our DFT code", "energy_above_hull_meV_per_atom": 19, "magnetic_order": "none"}, "notes_on_the_results": {"notes": ["The remaining notes are on the crystal's structure and ground state.", "Without spin–orbit coupling, a wide gap in r²SCAN of an oxide of Bi is typically within about 10% of the measured edge of absorption."]}, "run_times": {"this_property": ["Our DFT code, r²SCAN single point with density of states (8 atoms, 147 k-points, 1,575-point k-mesh for the density of states): 8 s on 16 vCPUs (Intel Xeon)."]}}